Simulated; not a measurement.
{"formula": "PtTiO4", "space_group": "I4_1md", "property": "effective masses", "method": {"name": "r²SCAN without spin–orbit coupling or phonons, as the bare bands' conductivity masses, averaged over each edge's carriers at 300 K", "program": "The DFT code and BoltzTraP2 26.3.1"}, "notes": ["A carrier's mass is the harmonic mean over directions.", "The distance to the next band is the least at one k-point, among the states within 0.1 eV of the edge.", "Spin–orbit coupling on its heavy atoms can change the masses markedly.", "Coordinates of k are in the reciprocal axes of the conventional cell."], "caution": "Some of these results are doubtful; see the notes after them.", "values": {"electron_mass_mₑ": 1.1, "electron_masses_by_direction_mₑ": {"in the ab plane": 1.1, "along c": 0.97}, "electron_density_of_states_mass_mₑ": 1.6, "effective_density_of_conduction_states_at_300_K_per_cm3": 5.2e+19, "conduction_bottom_at": "near k = (0, 0, 0.81)", "distance_to_the_next_conduction_band_eV": 0.25, "hole_mass_mₑ": 1.6, "hole_masses_by_direction_mₑ": {"in the ab plane": 1.6, "along c": 1.5}, "hole_density_of_states_mass_mₑ": 2.4, "effective_density_of_valence_states_at_300_K_per_cm3": 9.2e+19, "valence_top_at": "near k = (0, 0, 0.67)", "distance_to_the_next_valence_band_eV": 0.41}, "structure": {"cell": {"a": 6.497, "c": 6.086}, "sites": [["Pt", "4a", 0, 0, 0], ["Ti", "4a", 0, 0, 0.4932], ["O", "8b", 0, 0.3052, 0.5048], ["O", "8b", 0, 0.3063, 0.9893]], "relaxed_in": "r²SCAN", "starting_structure": "a calculated one from the Alexandria database"}, "ground_state": {"method": "r²SCAN", "program": "dft", "energy_above_hull_meV_per_atom": 18, "magnetic_order": "none"}, "notes_on_the_results": {"notes": ["The gap of these bands, 1.03 eV, is well under HSE06's with spin–orbit coupling, 2.35, so their edges may be other states than the real ones, or have other shapes.", "The remaining notes are on the crystal's structure and ground state.", "In our tests on compounds of Rh, Ir, Pd, Pt or Au with oxygen or a halogen, so narrow a gap in r²SCAN was typically 45 to 65% narrower than HSE06's, which may itself be too wide."], "on_the_method": {"known_error": "These bands' gap is far from HSE06's, which our tests don't cover, and a light band's mass can then be off by a factor of two or more."}}, "run_times": {"this_property": ["r²SCAN single point with band energies, 4 runs (12 atoms, 4×4×4 k-mesh): from 6 s (bands at 1 k-point) to 17 s (bands at 149 k-points) on 4 vCPUs (AMD EPYC), summing to 43 s.", "r²SCAN single point with band energies, 3 runs (12 atoms, 4×4×4 k-mesh): from 7 s (bands at 166 k-points) to 14 s (bands at 320 k-points) on 16 vCPUs (AMD EPYC), summing to 31 s.", "BoltzTraP2, band interpolation and Boltzmann transport (12 atoms, 4 bands, 381 irreducible k-points): 20 s on 4 vCPUs (AMD EPYC).", "Together these used 12 vCPU-minutes."]}}